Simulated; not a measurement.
{"property": "core-level binding energies and their shifts (XPS)", "surface": "bare α-Al₂O₃(0001)", "species": "HCOOH (formic acid), after a reaction on the surface. It is split into CHO2 (bonded to the surface's Al) and H (bonded to the surface's O). Within the adsorbate 1 O–H bond opened. Within the slab 2 Al–O bonds formed.", "structure_from": "r²SCAN+rVV10 in our DFT code relaxed it, after a search with a learned potential. That search was for the whole adsorbate and met this product on the way, so other products may lie lower, and the barrier to it wasn't calculated. In that functional it lies at -2.42 eV from the clean slab and the free adsorbate.", "series": ["Core levels of the products of the adsorption of the carboxylic acids, RCOOH, on bare α-Al₂O₃(0001), changing the group R", "Core levels of the products of the adsorption of HCOOH on bare oxides, changing the oxide", "Core levels of the products of the adsorption of HCOOH on α-Al₂O₃(0001), changing how the surface is ended"], "slab": "The slab was cut from the bulk crystal, with 4 Al–O₃–Al layers, of which the lowest is held. Its back is bare and relaxed. Here its cell has 56 Al, 86 O, C and 2 H in all, on 1.37 nm², which makes 0.73 of the added species per nm².", "definition": "A binding energy is the energy that takes one electron out of that atom's core shell, with the other electrons relaxed and the nuclei held, as in the main line of an X-ray photoelectron spectrum (XPS). It counts from the clean face's vacuum level, with the substrate's own lines held where they are on the clean face, as spectra are aligned in practice. A measured spectrum counts from the sample's Fermi level, and so lies several eV lower, so it's the distances between the lines here, the substrate's included, that compare with one. A shift is this line less the other, so that a positive one is a higher binding energy. Its initial-state part is the change in the depth of the shell's Kohn–Sham level without a hole, and its final-state part is the rest, which is negative where the hole is better screened. Satellites, multiplets and vibrations are left out.", "method": "Plane-wave PAW DFT in VASP 6.6.1, in r²SCAN, HSE06 and PBEsol, all on that one structure, with a cutoff of 450 eV, real-space projectors, Gaussian smearing of 0.05 eV, the Γ point, and the Coulomb kernel cut off across the vacuum. The PAW files are Al_GW, O, C and H. Each energy is the difference of two self-consistent total energies, with and without the hole (ΔSCF). The hole is spherical and has no spin, and the rest of the core is frozen. The runs have no spin. The electron leaves the slab. Our own classical correction turns the thin slab, with a hole in every cell, into a thick solid with one hole. It treats the hole as a charge in a layered dielectric (after Komsa and Pasquarello, Phys. Rev. Lett. 110, 095505, 2013), whose permittivity is the slab's own answer to a field in r²SCAN. With a hole the bands' fillings are held, with few or no empty bands, so VASP's warnings of too few bands and of their order are expected. The energy is minimised until a step gains under 3 meV, or for at most 16 steps (twice, if those still gain over 30), in PBEsol from the ground state's orbitals, and then in each other functional from the last one's. That aims at the state which grows out of the ground state, though where the hole pulls an empty level down, electrons can drift into it. Charges are Bader's, from critic2, and count the hole's own. They're only a rough guide to a shift, since a hole makes its atom's basin swell, and the border between two atoms of one element moves easily. So a species' gain of Bader electrons overstates what the hole draws from the slab, most of all where its atom is bonded to the surface. A bond here is a distance within about 0.4 Å of the sum of two covalent radii.", "scale": "The calculation gives only differences, so each functional is made to match one measured line of each element, which no shift depends on: O 1s at 539.9 eV in H2O gas (as given by Ozaki et al., 2016); C 1s at 290.84 eV in CH4 gas (as given by Wang and Chong, 2025); Al 2p3/2 at 72.7 eV from the Fermi level in aluminium (as given by Preobrajenski et al., 2021), with HSE06 made to match r²SCAN on AlCl3 gas instead. ", "known_errors": "Our lab check was on OH, water and small molecules on oxides, half of them on TiO₂. r²SCAN missed 14 measured shifts between two lines of one element in one sample by 0.30 eV on average, or 11% of their mean size (HSE06 by 0.31 eV and PBEsol by 0.29 eV), and by 1.1 at most, and had the right sign in 14 of the 14 of 0.2 eV or more. It missed 4 distances between lines of unlike elements by 0.34 eV on average, or 0.16% (HSE06 by 0.26 eV and PBEsol by 0.53 eV), and by 0.5 at most. That met our own marks. The scale of Al is set in a metallic crystal, and carries over to other materials less well. On such scales r²SCAN's binding energies of gases were off from measurements by -0.1 to +0.1 eV for Sn, -1.2 to -0.3 eV for Ti, -1.1 to -0.3 eV for Cr, +0.3 to +0.4 eV for Fe and +0.2 to +0.9 eV for Co (at most 0.3%), and no other element was tested. A distance between such a line and another element's has that error too, and shifts between like compounds should be surer. On the molecules by which we chose the PAW files, r²SCAN's shifts differed on average from those of all-electron PySCF, whose whole core relaxes, by 0.03 eV for O (2%; 8 molecules; 0.05 eV in the final-state part alone), 0.05 eV for C (1%; 10 molecules; 0.03 eV in the final-state part alone) and 0.15 eV for Al (6%; 6 molecules; 0.09 eV in the final-state part alone). In tests on a few insulators and semiconductors, a line moved by 0.03 eV on average and 0.16 at most with the holes twice as far apart, at the same coverage (21 holes, in PBEsol); by 0.03 eV on average and 0.10 at most with a thicker slab (9 holes, in PBEsol); by 0.01 eV on average and 0.08 at most with a finer k-mesh (15 holes, in PBEsol); by 0.03 eV on average and 0.13 at most with a cutoff of 600 eV and exact projectors (9 holes, in r²SCAN). Between our thin slabs of one compound, the distance of the substrate's own lines from each other varies by up to about 0.4 eV (0.7 in SrTiO₃). No shift of a surface species from a free molecule was checked against measurements, and such a one also has the error of the face's vacuum level. The lines are for this coverage, and include the field of the species in the other cells. In three PBEsol tests outside metals, a quarter of the coverage moved a line by 0.14 to 0.37 eV, or 14 to 27% of the species' change to the vacuum level. A line also depends on its structure: bonds 0.02 Å shorter moved one molecule's Hf 4f by 0.22 eV.", "substrate": {"about": "Its own lines are of a hole on one atom near the clean slab's middle, which is only 3 Å under its outermost atoms, moved by their initial-state shifts to the mean of that element's atoms there.", "binding_energy_eV": {"Al 2p3/2": {"r²SCAN": 78.69, "HSE06": 78.57, "PBEsol": 78.47}, "O 1s": {"r²SCAN": 535.34, "HSE06": 535.24, "PBEsol": 535.46}}, "electronic_permittivity_in_the_slab's_middle_in_r²SCAN": 3.2, "change_of_the_vacuum_level_from_the_clean_face's_in_r²SCAN_eV": 0.37}, "lines": [{"line": "O 1s", "atom": "O1", "which_is": "O in CHO2, bonded to C, and to Al of the surface", "atoms_like_it_with_itself": 1, "bond_lengths_ang": {"C": [1.29], "surface Al": [1.8]}, "height_over_the_clean_face's_outermost_heavy_atom_ang": 2.2, "binding_energy_eV": {"r²SCAN": 537.29, "HSE06": 537.22, "PBEsol": 537.37}, "shifts": [{"from": "the substrate's own line", "eV": {"r²SCAN": 1.95, "HSE06": 1.99, "PBEsol": 1.9}, "initial-state_part_in_r²SCAN_eV": 1.02, "final-state_part_in_r²SCAN_eV": 0.93}, {"from": "free HCOOH's O bonded to C", "eV": {"r²SCAN": -1.59, "HSE06": -1.65, "PBEsol": -1.6}, "initial-state_part_in_r²SCAN_eV": -0.29, "final-state_part_in_r²SCAN_eV": -1.3}], "in_r²SCAN": {"bader_charge_without_and_with_the_hole_e": [-1.35, -0.75], "species'_gain_of_bader_electrons_with_the_hole": 0.12, "correction_for_the_hole's_images_already_included_eV": 2.51}}, {"line": "C 1s", "atom": "C2", "which_is": "C in CHO2, bonded to H and 2 O", "atoms_like_it_with_itself": 1, "bond_lengths_ang": {"H": [1.1], "O": [1.23, 1.29]}, "height_over_the_clean_face's_outermost_heavy_atom_ang": 2.8, "doubt": "Its energy was slow to settle, probably as electrons drifted into a level that the hole pulls down. So every functional's value may include some or all of that transfer, and a measured line may be split, or lie higher. ", "binding_energy_eV": {"r²SCAN": 293.47, "HSE06": 293.76, "PBEsol": 293.35}, "shifts": [{"from": "free HCOOH's C bonded to H and 2 O", "eV": {"r²SCAN": -2.25, "HSE06": -2.15, "PBEsol": -2.24}, "initial-state_part_in_r²SCAN_eV": -0.67, "final-state_part_in_r²SCAN_eV": -1.58}], "in_r²SCAN": {"bader_charge_without_and_with_the_hole_e": [1.68, 0.51], "species'_gain_of_bader_electrons_with_the_hole": 0.28, "correction_for_the_hole's_images_already_included_eV": 2.48}}, {"line": "O 1s", "atom": "O3", "which_is": "O in CHO2, bonded to C", "atoms_like_it_with_itself": 1, "bond_lengths_ang": {"C": [1.23]}, "hydrogen_bonds": ["accepted from O, 1.53 Å from the H"], "height_over_the_clean_face's_outermost_heavy_atom_ang": 2.3, "binding_energy_eV": {"r²SCAN": 536.85, "HSE06": 536.78, "PBEsol": 536.95}, "shifts": [{"from": "the substrate's own line", "eV": {"r²SCAN": 1.51, "HSE06": 1.55, "PBEsol": 1.49}, "initial-state_part_in_r²SCAN_eV": 0.69, "final-state_part_in_r²SCAN_eV": 0.82}, {"from": "free HCOOH's O bonded to C", "eV": {"r²SCAN": -2.03, "HSE06": -2.09, "PBEsol": -2.01}, "initial-state_part_in_r²SCAN_eV": -0.61, "final-state_part_in_r²SCAN_eV": -1.42}], "in_r²SCAN": {"bader_charge_without_and_with_the_hole_e": [-1.23, -0.69], "species'_gain_of_bader_electrons_with_the_hole": 0.12, "correction_for_the_hole's_images_already_included_eV": 2.53}}, {"line": "Al 2p3/2", "atom": "Al4", "which_is": "surface Al bonded to 3 O, and to O of the species", "atoms_like_it_with_itself": 1, "bond_lengths_ang": {"O": [1.73, 1.75, 1.75], "species O": [1.8]}, "height_over_the_clean_face's_outermost_heavy_atom_ang": 0.4, "binding_energy_eV": {"r²SCAN": 78.09, "HSE06": 78.02, "PBEsol": 78.02}, "shifts": [{"from": "the substrate's own line", "eV": {"r²SCAN": -0.6, "HSE06": -0.55, "PBEsol": -0.46}, "initial-state_part_in_r²SCAN_eV": -1.07, "final-state_part_in_r²SCAN_eV": 0.47}], "in_r²SCAN": {"bader_charge_without_and_with_the_hole_e": [2.49, 2.99], "correction_for_the_hole's_images_already_included_eV": 2.25}}, {"line": "O 1s", "atom": "O5", "which_is": "surface O bonded to H and 3 Al", "atoms_like_it_with_itself": 1, "bond_lengths_ang": {"H": [1.02], "Al": [1.8, 1.86, 1.99]}, "hydrogen_bonds": ["donated to O, 1.53 Å from the H"], "height_over_the_clean_face's_outermost_heavy_atom_ang": -0.1, "binding_energy_eV": {"r²SCAN": 537.21, "HSE06": 537.13, "PBEsol": 537.25}, "shifts": [{"from": "the substrate's own line", "eV": {"r²SCAN": 1.87, "HSE06": 1.9, "PBEsol": 1.78}, "initial-state_part_in_r²SCAN_eV": 1.19, "final-state_part_in_r²SCAN_eV": 0.68}], "in_r²SCAN": {"bader_charge_without_and_with_the_hole_e": [-1.6, -0.95], "correction_for_the_hole's_images_already_included_eV": 2.19}}, {"line": "O 1s", "atom": "O6", "which_is": "surface O bonded to 5 Al", "atoms_like_it_with_itself": 2, "bond_lengths_ang": {"Al": [1.87, 1.97, 2.02, 2.06, 2.16]}, "height_over_the_clean_face's_outermost_heavy_atom_ang": -2.2, "binding_energy_eV": {"r²SCAN": 535.68, "HSE06": 535.58, "PBEsol": 535.8}, "shifts": [{"from": "the substrate's own line", "eV": {"r²SCAN": 0.35, "HSE06": 0.35, "PBEsol": 0.34}, "initial-state_part_in_r²SCAN_eV": 0.37, "final-state_part_in_r²SCAN_eV": -0.02}], "in_r²SCAN": {"bader_charge_without_and_with_the_hole_e": [-1.7, -0.99], "range_of_the_like_atoms'_initial-state_shifts_from_this_one_eV": [0.0, 0.12], "correction_for_the_hole's_images_already_included_eV": 2.04}}, {"line": "Al 2p3/2", "atom": "Al7", "which_is": "surface Al bonded to 6 O", "atoms_like_it_with_itself": 1, "bond_lengths_ang": {"O": [1.72, 1.72, 1.8, 2.16, 2.16, 2.22]}, "height_over_the_clean_face's_outermost_heavy_atom_ang": -0.7, "binding_energy_eV": {"r²SCAN": 78.75, "HSE06": 78.67, "PBEsol": 78.56}, "shifts": [{"from": "the substrate's own line", "eV": {"r²SCAN": 0.05, "HSE06": 0.09, "PBEsol": 0.08}, "initial-state_part_in_r²SCAN_eV": -0.17, "final-state_part_in_r²SCAN_eV": 0.22}], "in_r²SCAN": {"bader_charge_without_and_with_the_hole_e": [2.48, 2.92], "correction_for_the_hole's_images_already_included_eV": 2.11}}], "agreement_of_the_functionals": {"shifts_whose_sign_they_agree_on": 8, "shifts_whose_sign_they_disagree_on": 0, "other_shifts_within_0.1_eV_of_zero_in_one_or_more": 1, "their_mean_span": "0.08 eV, or 6% of the shifts' mean size"}, "clean_face's_top_atoms'_binding_energies_in_r²SCAN_eV": ["Al bonded to 3 O, 0.0 Å deep: 79.04", "O bonded to 3 Al, 0.1 Å deep: 535.48", "Al bonded to 6 O, 1.0 Å deep: 78.19", "Al bonded to 6 O, 1.3 Å deep: 78.65"], "structure": {"about": "In Å, with z along the outward normal. The atoms with lines are numbered, and the rest of the species and the slab's nearest atoms follow.", "cell_ang": [[12.576, 0.0, 0.0], [-6.288, 10.891, 0.0], [0.0, 0.0, 21.0]], "atoms": ["O1 0.00 0.00 0.00", "C2 0.31 -1.09 0.61", "O3 0.58 -2.18 0.09", "Al4 -0.07 0.13 -1.79", "O5 0.55 -2.93 -2.34", "O6 1.04 -6.09 -4.45", "Al7 0.82 -4.62 -2.89", "H 0.34 -1.00 1.70", "H 0.62 -2.62 -1.37", "O 2.39 -5.15 -2.40", "O -0.48 -5.63 -2.38", "O -0.33 1.73 -2.39", "O 1.44 -0.48 -2.42", "O -1.33 -0.92 -2.40", "Al -1.01 -2.43 -3.24", "Al 0.83 -4.55 -5.50", "Al 2.66 -6.65 -3.47", "Al 1.73 -1.89 -3.56", "Al -0.09 -7.17 -3.18", "Al -0.10 -7.16 -5.79", "O -0.58 -3.97 -4.39", "O 2.03 -3.58 -4.43", "O -1.48 -6.68 -4.51", "O 1.45 -7.58 -2.37", "O 3.10 -2.50 -2.38", "O 0.21 -8.58 -4.51", "O 0.14 -1.53 -4.55", "O -0.28 -5.53 -6.70", "O -2.09 -3.57 -2.37", "O 2.23 -5.02 -6.70", "Al 3.53 -4.04 -3.19", "Al -1.88 -5.10 -3.46"]}, "run_times": ["the ground state of a slab in VASP, in PBEsol and then r²SCAN and then HSE06, with its answer to a field (145 atoms): 1,946 s on 16 vCPUs (AMD EPYC).", "a core hole of a slab in VASP, in PBEsol and then r²SCAN and then HSE06, 7 runs (145 atoms): 620 to 2,271 s each on 16 vCPUs (AMD EPYC, Intel Xeon)."]}